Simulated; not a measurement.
{"formula": "C5H9N2O8Y", "space_group": "C222_1", "property": "relaxed structure and formation energy", "method": {"name": "r²SCAN+rVV10", "program": "dft", "known_error": "On molecular and organic crystals with hydrogen in our tests, none with a Hubbard U, it put 14 formation energies 0.1 eV per atom below their measured enthalpies, and made volumes 5% too small, on average. Its competing phases and elements may have used one too. Put on one zero, their energies agreed within 0.13 meV per atom in nine of ten, but about one magnetic run in fifty ended in another state."}, "notes": ["The hull is built from a list of measured and predicted phases of these elements, in the same method. Most of those were relaxed by a learned potential and then loosely by DFT, which in a few left the potential's cell as it was.", "In our tests the cohesive energies of 22 transition metals missed by 0.4 eV per atom on average, and a compound carries its elements' errors in proportion.", "The formation energy leaves out zero-point energy, which matters with so much hydrogen, and in our tests those of compounds rich in N–H bonds lay 0.06 to 0.19 eV per atom below their measured enthalpies.", "An organic compound can lie far above the hull and still keep, since its bonds change only over high barriers.", "The groups are judged by their atoms' distances, and leave out bonds to metals.", "A label such as H1 counts that element's sites, in the structure's order.", "Another structure of this formula may hold other molecules, as an isomer does, and then isn't a form of the same compound.", "The gap in r²SCAN+rVV10 is typically 20 to 30% too narrow, by our tests."], "structure": {"cell": {"a": 6.623, "b": 18.414, "c": 8.37}, "sites": [["N", "8c", 0.1401, 0.0604, 0.3333], ["H", "4a", 0.2567, 0, 0], ["H", "4b", 0, 0.1524, 0.25], ["H", "4b", 0, 0.8132, 0.25], ["H", "8c", 0.1586, 0.0054, 0.3275], ["H", "8c", 0.1954, 0.2101, 0.0503], ["H", "8c", 0.237, 0.0911, 0.3996], ["Y", "4b", 0, 0.3568, 0.25], ["C", "4a", 0.4234, 0, 0], ["C", "4b", 0, 0.0933, 0.25], ["C", "4b", 0, 0.873, 0.25], ["C", "8c", 0.2297, 0.2565, 0.971], ["O", "8c", 0.0141, 0.4495, 0.0699], ["O", "8c", 0.1651, 0.0951, 0.7738], ["O", "8c", 0.1748, 0.3183, 0.0161], ["O", "8c", 0.1787, 0.2559, 0.3426]], "relaxed_in": "r²SCAN+rVV10", "before_relaxation": {"source": "a measured one from the Crystallography Open Database", "space_group": "C222_1", "cell": {"a": 6.675, "b": 18.394, "c": 8.457}, "sites": [["N", "8c", 0.1374, 0.0628, 0.3311], ["H", "4a", 0.2858, 0, 0], ["H", "4b", 0, 0.1452, 0.25], ["H", "4b", 0, 0.824, 0.25], ["H", "8c", 0.152, 0.0173, 0.334], ["H", "8c", 0.2185, 0.2178, 0.0453], ["H", "8c", 0.229, 0.0861, 0.378], ["Y", "4b", 0, 0.3574, 0.25], ["C", "4a", 0.4251, 0, 0], ["C", "4b", 0, 0.0947, 0.25], ["C", "4b", 0, 0.8746, 0.25], ["C", "8c", 0.2367, 0.2563, 0.9754], ["O", "8c", 0.01, 0.4498, 0.0698], ["O", "8c", 0.1641, 0.0944, 0.7695], ["O", "8c", 0.1755, 0.3165, 0.0187], ["O", "8c", 0.1798, 0.2581, 0.348]]}}, "values": {"formation_energy_eV_per_atom": -1.092, "energy_above_hull_meV_per_atom": 124, "cohesive_energy_eV_per_atom": 4.94, "band_gap_eV": 5.1, "gap_is_direct": false, "least_direct_gap_eV": 5.13, "density_g_per_cm3": 2.04, "volume_Å3_per_atom": 10.21, "magnetic_order": "none", "covalent_groups_of_non_metals_per_formula_unit": {"CH5N2": 1, "CHO2": 4}, "dimensions_of_bonding": 3, "is_polar": false, "nearest_neighbours_Å": {"N–H": 1.02, "H–C": 1.09, "C–O": 1.25, "Y–O": 2.28}, "neighbours": {"N": "2 H at 1.02 Å (120° apart) and 1 C at 1.31 Å", "H1, H2, H3 and H5": "1 C at 1.09 to 1.11 Å", "H4 and H6": "1 N at 1.02 Å, facing 1 O at 2.02 to 2.04 Å (N–H···O 155 to 157°)", "Y": "8 O at 2.28 to 2.40 Å [YO₈ square antiprism]", "C1, C3 and C4": "1 H at 1.10 to 1.11 Å and 2 O at 1.25 to 1.26 Å (O–C–O 123 to 124°)", "C2": "1 H at 1.09 Å and 2 N at 1.31 Å (N–C–N 125°)", "O1, O2, O3 and O4": "1 C at 1.25 to 1.26 Å and 1 Y at 2.28 to 2.40 Å"}, "lowest_mixture_of_other_formulas": [{"formula": "NH4HCO3", "space_group": "Pccn", "share_of_atoms": 0.4, "formation_energy_eV_per_atom": -0.965, "structure_is_from": "the Materials Project"}, {"formula": "Y(CO3)(OH)", "space_group": "P2_12_12_1", "share_of_atoms": 0.28, "formation_energy_eV_per_atom": -2.391, "structure_is_by_analogy": true}, {"formula": "NH4CH2O2N", "space_group": "Ibam", "share_of_atoms": 0.22, "formation_energy_eV_per_atom": -0.731, "structure_is_from": "the Materials Project"}, {"formula": "C", "share_of_atoms": 0.1}], "energy_above_that_mixture_meV_per_atom": 124}, "measured": ["Measured at an unlisted temperature: a = 6.675 Å, b = 18.394 Å and c = 8.457 Å (Ma et al., Journal of Solid State Chemistry, 2013; COD 1562659). The relaxed volume is 1.7% smaller. In the measured cell, the relaxed fractional coordinates put every atom but H within 0.07 Å of its measured place, and every H within 0.23 Å. A measured place of H is often rough, above all where it was found with X-rays, which hardly see H and put it too near the atom that it is bonded to.", "Measured: volume 10.38 Å³/atom (296 K, diffraction)."], "notes_on_the_results": {"notes": ["DFT reaches this structure both by itself and after a learned potential has taken the relaxation's first steps. No distortion of lower symmetry was looked for, except any that an order of spins or orbitals brings, so the crystal may be unstable against one.", "The formation energy is relative to N₂ molecules, H₂ molecules, hcp Y (ferromagnetic in r²SCAN+rVV10, unlike the real metal; the moments lower it by about 40 meV per atom), graphite and O₂ molecules.", "Another structure of this formula, a measured one (COD 4512643) in space group C2, lies 4 meV per atom above the crystal, which counts as a tie, and its volume is about 5% smaller.", "The relaxed crystal is itself among the listed phases, and the Materials Project or the COD lists a sample in its space group.", "No moments survive from a start with parallel spins.", "The band gap is indirect, from Γ to the zone-boundary point k = (0.5, 0.5, 0). The least direct gap lies at a point near k = (0.4, 0.5, 0). Here k is in the reciprocal axes of the conventional cell."]}, "run_times": {"relaxation_and_ground_state": ["The learned potential PET-MAD, first guess at the structure, which DFT may not use (50 atoms): 24 s on 4 vCPUs (AMD EPYC).", "r²SCAN+rVV10 single point, 2 runs (50 atoms, 24 k-points, spin-polarised): 16 to 20 s each on 16 vCPUs (AMD EPYC).", "r²SCAN+rVV10 relaxation, 3 runs (50 atoms): from 24 s (72 k-points, 2 steps) to 34 s (24 k-points, 10 steps) on 16 vCPUs (AMD EPYC), summing to 83 s.", "r²SCAN+rVV10 single point with band energies, 2 runs (50 atoms, 24 k-points): 24 s (bands at 49 k-points) and 26 s (bands at 20 k-points) on 16 vCPUs (AMD EPYC).", "Together these used 47 vCPU-minutes."]}}